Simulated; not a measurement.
{"formula": "HoVO4", "space_group": "I4_1/amd", "property": "the elastic constants, and the bulk, shear and Young's moduli", "method": {"name": "small strains, starting from the crystal as relaxed in MS2", "program": "VASP 6.6.1", "run_in": "MS2", "as_run": ["VASP strained the relaxed crystal, in MS2."], "in_general": "The cell is strained slightly along each independent direction, its atoms are relaxed, and the elastic constants are read from the stresses, in the ground state's own method and magnetic order. The moduli are Hill's means for a dense polycrystal at 0 K. They say how a perfect crystal gives at first, and nothing of when it yields or breaks. Our DFT code, VASP or ABINIT gives the forces and stresses, and our own scripts fit the constants to them. Outside our DFT code they also relax the atoms, and they correct VASP's stress for its cutoff.", "caveats": ["Our PAW files hold the 4f electrons of Ho in the core, as those of a trivalent ion, so its 4f moments and levels are left out unless a method treats that shell by name."]}, "notes": ["VASP strained the relaxed crystal, in MS2."], "caution": "Some of these results are doubtful; see the notes after them.", "structure": {"origin_choice": 2, "cell": {"a": 7.077, "c": 6.236}, "sites": [["Ho", "4a", 0, 0.75, 0.125], ["V", "4b", 0, 0.25, 0.375], ["O", "16h", 0, 0.0645, 0.1999]], "relaxed_in": "MS2", "starting_structure": "a measured one from the Crystallography Open Database"}, "values": {"bulk_modulus_in_GPa": 145, "shear_modulus_in_GPa": 52, "Young's_modulus_in_GPa": 139}, "notes_on_the_results": {"notes": ["Elastic constants in GPa (atoms relaxed under strains of about 1%, x along a and y in the plane of a and b): C₁₁ = 252, C₁₂ = 57.9, C₁₃ = 97.6, C₃₃ = 316, C₄₄ = 46.2, C₆₆ = 19.6.", "A polycrystal, by Hill's mean: bulk modulus 145 GPa, shear modulus 51.7 GPa, Young's modulus 139 GPa, Poisson's ratio 0.34. The crystal is so anisotropic that the mean is only a rough guide, since Reuss's and Voigt's bounds put the shear modulus between 43.2 and 60.2 GPa."]}, "run_times": {"this_calculation": ["The learned potential PET-OMat, finite-difference Hessian to precondition DFT's relaxation, 4 runs (12 atoms): 8 to 10 s each on 4 vCPUs (Intel Xeon), summing to 36 s.", "VASP, MS2 relaxation in a fixed cell for the elastic constants, 4 runs (12 atoms, 5×5×5 k-mesh): from 6.7 min to 13 min (both of those: 3 steps) on 16 vCPUs (AMD EPYC), summing to 37 min.", "Together these used 10 vCPU-hours."]}}